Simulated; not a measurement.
{"formula": "NaLiZn2Cl6", "space_group": "C2/c", "property": "refractive index and optical absorption", "method": {"name": "r²SCAN+rVV10 by independent particles, moved to HSE06's gap, without excitons, local fields, phonons or spin–orbit coupling", "program": "dft", "known_error": "In our tests on 54 crystals with direct gaps over 1.2 eV, it missed the refractive index measured below the gap by 3% on average, while Abbe numbers were about a quarter too high, and absorption near the edge was often only half the measured."}, "notes": ["The onsets rest on HSE06's gap, which is too narrow in such halides, and leave out excitons, which lower a real edge and so take back part of that error. In our tests on five, that gap lay from 1.5 eV under the measured edge of absorption to 0.3 above it.", "The remaining notes are on the crystal's structure and ground state.", "The gap of a halide in r²SCAN+rVV10 is typically 25 to 35% too narrow, by our tests."], "caution": "The crystal's structure or ground state is in some doubt; see the notes after the results.", "values": {"refractive_index_at_long_wavelengths": 1.71, "electronic_permittivity": 2.91, "refractive_index_at_589_nm": 1.73, "refractive_index_at_589_nm_by_polarisation": {"at 23° from a": 1.72, "along b": 1.73, "at 33° from c": 1.73}, "birefringence_at_long_wavelengths": 0.01, "birefringence_at_589_nm": 0.01, "abbe_number": 45, "onset_of_direct_absorption_at_1_per_μm_eV": 5.7, "onset_above_band_gap_eV": 0.1, "onset_of_direct_absorption_at_10_per_μm_eV": 6.48, "direct_absorption_at_589_nm_per_μm": 0, "efficiency_of_an_ideal_solar_cell_0.5_μm_thick_by_direct_absorption_percent": 0.0}, "structure": {"cell": {"a": 12.234, "b": 11.495, "c": 6.477, "beta": 100.4}, "sites": [["Na", "4e", 0, 0.0928, 0.25], ["Li", "4e", 0, 0.7374, 0.25], ["Zn", "8f", 0.1914, 0.4108, 0.2875], ["Cl", "8f", 0.1216, 0.0936, 0.6429], ["Cl", "8f", 0.1198, 0.2589, 0.0992], ["Cl", "8f", 0.1321, 0.4203, 0.6078]], "relaxed_in": "r²SCAN+rVV10", "starting_structure": "a calculated one from the Alexandria database"}, "ground_state": {"method": "r²SCAN+rVV10", "program": "dft", "energy_above_hull_meV_per_atom": 14, "magnetic_order": "none"}, "notes_on_the_results": {"notes": ["Every transition is moved up by 0.92 eV, which makes the least direct gap 5.60 eV, as in HSE06. That is also its band gap.", "The transition across r²SCAN+rVV10's least direct gap, at Γ, is allowed: its Kane energy 2|p|²/m is 1.54 eV, as a mean over polarisations.", "Some polarisation reaches 1 per μm at 5.61 eV, and at 5.93 eV all of them do, a spread of 0.32 eV. The first polarisation lies at 22° from a and the last at 34° from c, 89° apart.", "Up to 13 eV, the mean ε₂, smoothed by 0.1 eV, has peaks of 4.6 at 10.0 eV, 4.6 at 11.2 eV and 4.8 at 12.2 eV.", "The remaining notes are on the crystal's structure and ground state.", "The crystal's relaxation moved far from the starting structure."]}, "run_times": {"this_property": ["HSE06 single point with band energies (20 atoms, 12 k-points, bands at 3 k-points): 12 s on 16 vCPUs (AMD EPYC).", "r²SCAN+rVV10 single point with independent-particle optics (20 atoms, 40 k-points, 20-point k-mesh for the optics, 162 bands, k·p interpolation between the k-points): 1.8 min on 16 vCPUs (Intel Xeon).", "r²SCAN+rVV10 single point with independent-particle optics (20 atoms, 40 k-points, 1 k-point for the optics, 49 empty bands): 11 s on 16 vCPUs (AMD EPYC).", "Together these used 35 vCPU-minutes."]}}